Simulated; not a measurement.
{"formula": "MoRh2Pt", "space_group": "Ama2", "property": "orbital make-up of the electronic states", "method": {"name": "r²SCAN, with Löwdin's projections of the states", "program": "our DFT code", "known_error": "In our tests on 61 crystals, our DFT code and VASP agreed within 0.05 eV on a centre and 1 point on a share nine times in ten, but another choice of orbitals often changes a share by 10 to 60% of itself, and typically moves a centre by 0.1 eV, or by 0.3 for an early metal's d and 0.7 for a metal's p."}, "notes": ["Our DFT code projects the states on free atoms' orbitals, made orthogonal by Löwdin's method, and our own script averages over energy, so counts and shares are approximate.", "A shell's centre is the mean energy of the middle 80% of its filled states, over all its element's atoms, and its marks are the means around their 10% and 90% points. Its count includes its share of the bonds, so a formally empty shell has one too.", "Energies are from the Fermi level, and states are counted down to −12 eV, or −17 for Mo 4d. A shell may have gaps between its marks, so its centre is a mean and needn't be a level. Weight in a distant band can pull a mark far out, and the centre too.", "Densities of states are of both spins, and are converged to about 5%, except beside narrow peaks and in dips. Those at the Fermi level are averaged over about 0.1 eV, so beside a steep edge they take in its tail.", "The rest of the states lies in shells that aren't named, such as most elements' outer s, or in no orbital, as between the atoms. Most metals' empty p shells aren't projected on, so their neighbours' counts and shares take in part of that weight.", "These states are calculated without spin–orbit coupling, which would split Pt 5d."], "values": {"filled_shells": {"Mo 4d": {"electrons_per_atom": 5.1, "centre_eV": -3.46, "lower_mark_eV": -6.3, "upper_mark_eV": -0.9}, "Rh 4d": {"electrons_per_atom": 8.2, "centre_eV": -3.29, "lower_mark_eV": -5.8, "upper_mark_eV": -1.0}, "Pt 5d": {"electrons_per_atom": 8.8, "centre_eV": -4.42, "lower_mark_eV": -6.4, "upper_mark_eV": -1.6}}, "states_at_the_fermi_level_per_eV_per_atom": 0.86, "mean_states_per_eV_per_atom_in_ranges_from_the_fermi_level": {"−1.5 to 0 eV": 0.75, "−0.3 to 0 eV": 0.83, "0 to 0.3 eV": 1.04, "0 to 1.5 eV": 1.15}, "shares_at_the_fermi_level_percent": {"Rh 4d": 55, "Mo 4d": 23, "Pt 5d": 17, "the rest": 4}, "states_at_the_fermi_level_per_eV_per_atom_of_its_element": {"Mo 4d": 0.81, "Rh 4d": 0.95, "Pt 5d": 0.59}}, "structure": {"cell": {"a": 4.397, "b": 9.556, "c": 5.487}, "sites": [["Mo", "4b", 0.25, 0.1684, 0], ["Rh", "4b", 0.25, 0.1681, 0.4922], ["Rh", "4b", 0.25, 0.4182, 0.7469], ["Pt", "4b", 0.25, 0.4145, 0.2496]], "relaxed_in": "r²SCAN", "starting_structure": "a calculated one from the Open Quantum Materials Database"}, "ground_state": {"method": "r²SCAN", "program": "our DFT code", "energy_above_hull_meV_per_atom": 26, "magnetic_order": "none"}, "notes_on_the_results": {"notes": ["Within 1.5 eV of the Fermi level the density of states, per eV and atom and averaged over about 0.1 eV, is highest (1.43) at +0.95 eV. Within 1.5 eV of the Fermi level it is lowest (0.55) at −0.55 eV."]}, "run_times": {"this_property": ["Our DFT code, r²SCAN single point with density of states (8 atoms, 8×8×8 k-mesh, 2,940-point k-mesh for the density of states): 41 s on 16 vCPUs (AMD EPYC)."]}}